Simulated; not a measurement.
{"material": "amorphous Zn₅₇Sn₁₉Ga₁₂In₁₂ oxide", "family": "amorphous oxide semiconductors", "design": {"base": "Zn", "second": "In", "second_percent": 12, "third": "Ga", "third_percent": 12, "fourth": "Sn", "fourth_percent": 19}, "nominal_atomic_percent": {"Ga": 5.19, "In": 5.19, "O": 56.71, "Sn": 8.23, "Zn": 24.68}, "method": "The learned potential PET-MAD-S 1.6 cooled 6 melts of about 97 atoms (starting temperature 3100 to 3600 K) at 67 to 230 K/ps, with its pressure corrected to DFT's, to 45% of their starting temperature, and then to 300 K in a few ps. r²SCAN+rVV10 then relaxed each glass's atoms and volume at 0 K. Springs kept the hot anions from pairing. So fast a quench leaves more disorder than a real glass has, and the composition may really crystallise or unmix. VASP then calculated the cells in r²SCAN+rVV10 at one k-point, without spin. A cell counts as relaxed if no force is over 0.15 eV/Å. A learned potential proposes how the ions follow a strain or a field, and directions in which it slides are pinned. That can leave one cell's modulus a fifth too high. The moduli are Voigt's averages, an upper bound. Neighbours are counted within 1.32 times the cation's usual distance to its three nearest anions, and their means are over the cations. The mean bond length averages each kind of bond's median. The formation energy is from the elements' crystals and molecules, whose runs had their own cutoff and k-meshes, with no correction. The electrons' responses are plain r²SCAN's. ε∞ is from our DFT code, by perturbation theory on a 3×3×3 mesh, with the cells as VASP had relaxed them. The ions' part of κ is VASP's, with Born charges from a finite field at one k-point. The spectrum is VASP's, of independent electrons on a 3×3×3 mesh, with the empty bands raised by HSE06's shift. Tauc's line is fitted where α is 30,000 to 200,000 per cm, and no gap is given where it ends well below the cells' lowest transitions. The index is at 633 nm, from our DFT code's ε∞, with that spectrum's dispersion.", "check_against_measurements": {"summary": "Against measurements on dense films and bulk glasses of oxides and oxynitrides, this method's mean error, and its root-mean-square error in a change, were: density 1% low and 5% (45 cases); Young's modulus 18% low and 21% (29 cases); index 1% high and 3% (34 cases); dielectric constant κ 3% low and 37% (76 cases); Tauc gap 13% low and 23% (31 cases, and 1 with no value). Over amorphous materials of all sorts, they were 1% high and 2% for 50 bond lengths, and 1% high and 13% for 53 coordination numbers. No formation energy or thermal conductivity was compared. Those cases had ε∞ from VASP's finite field at one k-point, so the index and κ with our DFT code's ε∞ haven't been compared with measurements.", "properties": {"density": {"bar": "met", "least_change_taken_as_resolved": "12%"}, "Young's modulus": {"bar": "missed, with an error in a change of 21% (23% among films), against a bar of 11% and 64% for predicting no change", "least_change_taken_as_resolved": "26%"}, "refractive index": {"bar": "missed, with an error in a change of 4.1% among films, against a bar of 3.5% and 19% for predicting no change", "least_change_taken_as_resolved": "7%"}, "dielectric constant κ": {"bar": "missed, with an error in a change of 37% (45% among films), against a bar of 15% and 90% for predicting no change", "least_change_taken_as_resolved": "57%"}, "mean bond length": {"bar": "missed, with an error in a change of 2.7% among films, against a bar of 2% and 22% for predicting no change", "least_change_taken_as_resolved": "4%"}, "mean coordination number": {"bar": "missed, with an error in a change of 13% (15% among films), against a bar of 10% and 69% for predicting no change", "least_change_taken_as_resolved": "17%"}}}, "density_g_per_cm3": {"mean": 5.992, "standard_error": 0.024, "cells": 6}, "youngs_modulus_gpa": {"mean": 111.926, "standard_error": 5.894, "cells": 5}, "refractive_index": {"mean": 2.115, "standard_error": 0.003, "cells": 4}, "static_dielectric_constant": {"mean": 15.007, "standard_error": 0.663, "cells": 4}, "mean_coordination": {"mean": 4.718, "standard_error": 0.036, "cells": 6}, "mean_bond_length_angstrom": {"mean": 2.017, "standard_error": 0.004, "cells": 6}, "formation_energy_ev_per_atom": {"mean": -1.693, "standard_error": 0.007, "cells": 6}, "reuss_lower_bound_on_youngs_modulus_gpa": 106.443, "neighbours": {"Ga": {"O": {"number": 4.4, "median_distance_angstrom": 1.881}}, "In": {"O": {"number": 5.3, "median_distance_angstrom": 2.134}}, "O": {"Ga": {"number": 0.4, "median_distance_angstrom": 1.881}, "In": {"number": 0.482, "median_distance_angstrom": 2.134}, "Sn": {"number": 0.833, "median_distance_angstrom": 2.063}, "Zn": {"number": 1.888, "median_distance_angstrom": 1.995}}, "Sn": {"O": {"number": 5.729, "median_distance_angstrom": 2.063}}, "Zn": {"O": {"number": 4.326, "median_distance_angstrom": 1.995}}}, "notes_on_the_results": {"remarks": ["1 of the 6 melts showed Bragg peaks at first, and ended amorphous only when cooled again, faster.", "Cell 1 gave no elastic constants. They came out unstable, which this method's noise can cause.", "HSE06's highest filled and lowest empty levels at Γ, which may be a defect's, lie 2.34, 2.35, 2.45, 2.53 eV apart in the cells. It puts the six levels on each side of the gap 1.23 eV further apart, on average, than r²SCAN does.", "No Tauc gap is given, since the fitted line ends below the cells' lowest transitions.", "The cells' own indices are 2.121, 2.108, 2.112, 2.119, and those cells' mean density is 6.002 g/cm³."]}, "run_times": ["r²SCAN response to a field in our DFT code, 4 runs (97 atoms): 25 to 33 s each on one H100."]}